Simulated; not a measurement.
{"formula": "NaAlI4", "space_group": "Pnma", "property": "phonon spectrum", "method": {"name": "harmonic phonons by finite displacements in r²SCAN+rVV10", "program": "The DFT code for the forces and phonopy 4.13 for the interpolation, with our own scripts for the force constants and sums", "known_error": "In our tests of r²SCAN on insulators without moments, the highest optical frequency at Γ, without any longitudinal shift, was typically 1.3% from the measured one (91 crystals) and the entropy at 298 K 1.2% (62), with nine in ten within about 6 and 4%, but one soft polar mode was 30% too low."}, "notes": ["The force constants are from frozen waves at 8 distinct wavevectors, on a superlattice that is at least 16 Å across.", "The LO–TO splitting is from Born charges and ε∞ found by perturbation theory with r²SCAN.", "The optical frequencies at Γ are without the shift of the longitudinal modes.", "The sums over the modes are given whether or not the crystal survives to each temperature, and leave out anharmonicity and thermal expansion.", "An instability between the calculated wavevectors could be missed, as could a weak one to a uniform strain.", "The Debye temperature is that of a Debye spectrum with the same mean frequency, and can lie far from the usual one, which rests on the sound waves.", "The dispersion's lines are in the reciprocal axes of the conventional cell, and run from Γ up to the wave that doubles the primitive cell. A point with * is interpolated, which is least sure for the lowest branches, and can make a real mode imaginary. At ζ = 0 the longitudinal modes have their shift for that direction.", "Wavevectors q are in the reciprocal axes of the conventional cell.", "The values leave out spin–orbit coupling.", "The remaining notes are on the crystal's structure and ground state.", "The gap of a halide in r²SCAN+rVV10 is typically 25 to 35% too narrow, by our tests.", "With spin–orbit coupling a gap in r²SCAN+rVV10 is usually too narrow, so it needn't be nearer the real one than the gap without."], "caution": "The crystal's structure or ground state is in some doubt; see the notes after the results.", "values": {"has_imaginary_modes": false, "highest_frequency_cm-1": 367, "optical_frequencies_at_gamma_cm-1": [16, 16, 19, 22, 23, 24, 28, 29, 32, 34, 34, 35, 36, 37, 38, 39, 40, 41, 42, 47, 49, 51, 51, 57, 59, 60, 63, 64, 68, 69, 72, 74, 76, 77, 77, 79, 83, 88, 88, 88, 90, 91, 91, 92, 94, 116, 117, 119, 130, 133, 134, 139, 142, 148, 148, 148, 148, 312, 314, 322, 327, 341, 343, 344, 345, 347, 352, 357, 366], "highest_longitudinal_frequency_at_gamma_cm-1": 367, "frequencies_at_zone_boundary_cm-1": {"q = (1/2, 0, 0)": [10, 10, 15, 15, 20, 20, 20, 20, 24, 24, 30, 30, 32, 32, 35, 35, 37, 37, 38, 38, 44, 44, 48, 48, 50, 50, 58, 58, 60, 60, 68, 68, 70, 70, 75, 75, 77, 77, 80, 80, 88, 88, 89, 89, 92, 92, 93, 93, 117, 117, 132, 132, 134, 134, 142, 142, 148, 148, 148, 148, 313, 313, 325, 325, 343, 343, 344, 344, 355, 355, 366, 366], "q = (0, 1/2, 0)": [18, 18, 22, 22, 23, 23, 27, 27, 30, 30, 32, 32, 34, 34, 39, 39, 40, 40, 40, 40, 48, 48, 48, 48, 55, 55, 58, 58, 61, 61, 67, 67, 76, 76, 76, 76, 78, 78, 79, 79, 85, 85, 88, 88, 96, 96, 100, 100, 116, 116, 123, 123, 134, 134, 135, 135, 146, 146, 146, 146, 324, 324, 329, 329, 341, 341, 344, 344, 346, 346, 354, 354], "q = (0, 0, 1/2)": [18, 18, 23, 23, 24, 24, 27, 27, 28, 28, 32, 32, 33, 33, 34, 34, 34, 34, 39, 39, 43, 43, 48, 48, 53, 53, 56, 56, 60, 60, 68, 68, 71, 71, 73, 73, 78, 78, 81, 81, 88, 88, 88, 88, 89, 89, 92, 92, 117, 117, 125, 125, 134, 134, 142, 142, 147, 147, 148, 148, 317, 317, 319, 319, 345, 345, 347, 347, 353, 353, 362, 362], "q = (1/2, 0, 1/2)": [18, 18, 22, 22, 25, 25, 26, 26, 28, 28, 31, 31, 33, 33, 34, 34, 38, 38, 39, 39, 43, 43, 45, 45, 53, 53, 56, 56, 61, 61, 67, 67, 71, 71, 72, 72, 78, 78, 81, 81, 87, 87, 89, 89, 89, 89, 92, 92, 118, 118, 123, 123, 134, 134, 143, 143, 147, 147, 148, 148, 318, 318, 319, 319, 345, 345, 346, 346, 356, 356, 360, 360], "q = (1/2, 1/2, 0)": [20, 20, 20, 20, 25, 25, 25, 25, 31, 31, 31, 31, 36, 36, 36, 36, 40, 40, 40, 40, 48, 48, 48, 48, 56, 56, 56, 56, 64, 64, 64, 64, 76, 76, 76, 76, 78, 78, 78, 78, 87, 87, 87, 87, 97, 97, 97, 97, 120, 120, 120, 120, 134, 134, 134, 134, 146, 146, 146, 146, 325, 325, 325, 325, 343, 343, 343, 343, 351, 351, 351, 351], "q = (0, 1/2, 1/2)": [25, 25, 26, 26, 27, 27, 32, 32, 33, 33, 34, 34, 35, 35, 35, 35, 37, 37, 41, 41, 47, 47, 48, 48, 54, 54, 57, 57, 60, 60, 69, 69, 75, 75, 77, 77, 78, 78, 79, 79, 84, 84, 86, 86, 94, 94, 94, 94, 117, 117, 123, 123, 134, 134, 135, 135, 145, 145, 146, 146, 322, 322, 324, 324, 341, 341, 343, 343, 350, 350, 356, 356], "q = (1/2, 1/2, 1/2)": [27, 27, 27, 27, 30, 30, 30, 30, 33, 33, 33, 33, 34, 34, 34, 34, 40, 40, 40, 40, 48, 48, 48, 48, 54, 54, 54, 54, 66, 66, 66, 66, 76, 76, 76, 76, 78, 78, 78, 78, 85, 85, 85, 85, 94, 94, 94, 94, 120, 120, 120, 120, 134, 134, 134, 134, 146, 146, 146, 146, 323, 323, 323, 323, 342, 342, 342, 342, 354, 354, 354, 354]}, "dispersion_cm-1": {"(ζ, 0, 0)": {"ζ = 0": [0, 0, 0, 16, 17, 19, 22, 23, 24, 28, 29, 32, 34, 34, 35, 36, 37, 38, 39, 40, 41, 42, 47, 49, 51, 51, 57, 59, 60, 63, 64, 68, 69, 72, 74, 76, 77, 77, 79, 83, 88, 88, 88, 90, 91, 91, 92, 94, 116, 119, 130, 133, 134, 134, 142, 142, 148, 148, 148, 148, 312, 314, 322, 327, 341, 343, 344, 346, 352, 357, 366, 366], "ζ = 1/4*": [5, 8, 13, 14, 18, 19, 21, 21, 22, 29, 30, 31, 33, 34, 35, 36, 36, 37, 38, 39, 42, 44, 48, 49, 50, 51, 57, 59, 60, 62, 66, 68, 69, 71, 74, 76, 77, 77, 79, 82, 88, 88, 88, 90, 91, 92, 92, 93, 116, 119, 131, 133, 134, 134, 142, 142, 148, 148, 148, 148, 312, 314, 323, 327, 341, 343, 344, 345, 353, 356, 366, 366], "ζ = 1/2": [10, 10, 15, 15, 20, 20, 20, 20, 24, 24, 30, 30, 32, 32, 35, 35, 37, 37, 38, 38, 44, 44, 48, 48, 50, 50, 58, 58, 60, 60, 68, 68, 70, 70, 75, 75, 77, 77, 80, 80, 88, 88, 89, 89, 92, 92, 93, 93, 117, 117, 132, 132, 134, 134, 142, 142, 148, 148, 148, 148, 313, 313, 325, 325, 343, 343, 344, 344, 355, 355, 366, 366]}, "(0, ζ, 0)": {"ζ = 0": [0, 0, 0, 16, 17, 19, 22, 24, 28, 29, 29, 32, 34, 34, 35, 36, 37, 38, 39, 40, 41, 42, 47, 49, 51, 51, 58, 59, 60, 63, 64, 68, 69, 72, 74, 76, 77, 77, 79, 83, 88, 88, 90, 91, 91, 92, 94, 103, 116, 117, 119, 130, 133, 134, 139, 142, 148, 148, 148, 148, 312, 322, 327, 337, 341, 343, 344, 345, 347, 352, 357, 366], "ζ = 1/4*": [10, 10, 21, 21, 21, 24, 24, 26, 30, 30, 32, 32, 35, 35, 36, 36, 38, 41, 41, 42, 43, 44, 45, 45, 53, 55, 57, 59, 59, 63, 64, 70, 72, 72, 76, 76, 77, 78, 78, 81, 86, 89, 89, 90, 92, 94, 95, 103, 116, 117, 120, 128, 133, 133, 137, 139, 146, 147, 147, 147, 317, 324, 327, 334, 341, 343, 345, 345, 346, 349, 354, 361], "ζ = 1/2": [18, 18, 22, 22, 23, 23, 27, 27, 30, 30, 32, 32, 34, 34, 39, 39, 40, 40, 40, 40, 48, 48, 48, 48, 55, 55, 58, 58, 61, 61, 67, 67, 76, 76, 76, 76, 78, 78, 79, 79, 85, 85, 88, 88, 96, 96, 100, 100, 116, 116, 123, 123, 134, 134, 135, 135, 146, 146, 146, 146, 324, 324, 329, 329, 341, 341, 344, 344, 346, 346, 354, 354]}, "(0, 0, ζ)": {"ζ = 0": [0, 0, 0, 16, 17, 19, 22, 23, 24, 28, 29, 32, 34, 34, 35, 36, 37, 38, 39, 41, 41, 42, 47, 49, 51, 51, 57, 59, 60, 63, 64, 68, 69, 72, 74, 76, 77, 77, 79, 83, 88, 88, 88, 90, 91, 91, 92, 94, 116, 117, 124, 130, 133, 134, 139, 146, 148, 148, 148, 149, 312, 314, 322, 327, 343, 344, 345, 347, 352, 357, 359, 367], "ζ = 1/4*": [10, 13, 18, 20, 21, 23, 23, 24, 26, 27, 30, 31, 32, 34, 35, 36, 37, 38, 38, 38, 41, 45, 47, 50, 50, 52, 56, 58, 60, 61, 66, 69, 70, 70, 73, 76, 76, 79, 79, 82, 87, 88, 88, 89, 90, 91, 91, 93, 116, 117, 124, 128, 133, 134, 140, 145, 147, 148, 148, 148, 314, 315, 321, 324, 344, 345, 346, 349, 351, 357, 358, 365], "ζ = 1/2": [18, 18, 23, 23, 24, 24, 27, 27, 28, 28, 32, 32, 33, 33, 34, 34, 34, 34, 39, 39, 43, 43, 48, 48, 53, 53, 56, 56, 60, 60, 68, 68, 71, 71, 73, 73, 78, 78, 81, 81, 88, 88, 88, 88, 89, 89, 92, 92, 117, 117, 125, 125, 134, 134, 142, 142, 147, 147, 148, 148, 317, 317, 319, 319, 345, 345, 347, 347, 353, 353, 362, 362]}}, "density_of_states": {"bin_width_cm-1": 20, "percent_of_modes": [2, 23, 14, 15, 12, 3, 7, 7, 0, 0, 0, 0, 0, 0, 0, 2, 4, 10, 1]}, "mean_frequency_cm-1": 115, "mean_frequency_by_element_cm-1": {"Na": 108, "Al": 306, "I": 69}, "debye_temperature_of_the_mean_frequency_K": 221, "widest_gap_cm-1": 163, "branch_groups": [{"branches": 48, "range_cm-1": [0, 103], "kinetic_energy_percent": {"I": 87}}, {"branches": 12, "range_cm-1": [116, 149], "kinetic_energy_percent": {"Na": 60, "I": 40}}, {"branches": 12, "range_cm-1": [312, 367], "kinetic_energy_percent": {"Al": 88, "I": 12}}], "zero_point_energy_meV_per_atom": 21.4, "vibrational_free_energy_meV_per_atom": {"50 K": 18, "100 K": 8, "200 K": -26, "298 K": -72, "600 K": -257, "1000 K": -561}, "vibrational_entropy_J_per_K_mol_atoms": {"50 K": 13.5, "100 K": 25.4, "200 K": 40.2, "298 K": 49.5, "600 K": 66.5, "1000 K": 79.2}, "isochoric_heat_capacity_J_per_K_mol_atoms": {"50 K": 14.8, "100 K": 19.5, "200 K": 22.8, "298 K": 23.9, "600 K": 24.7, "1000 K": 24.8}, "isochoric_specific_heat_at_298_K_J_per_g_K": 0.257, "mean_on_site_force_constant_N_per_m": {"Na": 18, "Al": 163, "I": 62}, "rms_displacement_along_one_axis_at_298_K_Å": {"Na": 0.241, "Al": 0.168, "I": 0.2}, "rms_displacement_along_one_axis_at_0_K_Å": {"Na": 0.09, "Al": 0.058, "I": 0.054}, "rms_displacement_by_axis_at_298_K_Å": {"Na": {"a": 0.199, "b": 0.297, "c": 0.215}, "Al": {"a": 0.162, "b": 0.172, "c": 0.169}, "I": {"a": 0.194, "b": 0.213, "c": 0.193}}}, "structure": {"cell": {"a": 14.714, "b": 8.063, "c": 8.014}, "sites": [["Na", "4c", 0.1523, 0.25, 0.0532], ["Al", "4c", 0.3986, 0.25, 0.3026], ["I", "4c", 0.0367, 0.25, 0.3855], ["I", "4c", 0.4483, 0.25, 0.6075], ["I", "8d", 0.2023, 0.4987, 0.7399]], "relaxed_in": "r²SCAN+rVV10", "starting_structure": "a measured one from the Crystallography Open Database"}, "ground_state": {"method": "r²SCAN+rVV10", "program": "dft", "energy_above_hull_meV_per_atom": 0, "magnetic_order": "none"}, "notes_on_the_results": {"notes": ["The zone's boundary is listed only where a wave doubles the cell. The softest mode there has 90% of its kinetic energy on I, and moves the atoms mostly along b. Na moves furthest.", "The remaining notes are on the crystal's structure and ground state.", "The ground state's band edges weren't searched for again with spin–orbit coupling, so its gap with that may be too wide."]}, "run_times": {"this_property": ["r²SCAN+rVV10 single point (24 atoms, 16 k-points): 39 s on 4 vCPUs (AMD EPYC).", "r²SCAN+rVV10 single point, 91 runs: from 15 s (24 atoms, 16 k-points) to 61 s (48 atoms, 2×2×2 k-mesh) on 16 vCPUs, summing to 50 min.", "r²SCAN DFPT permittivity and Born charges with their ground state (24 atoms, 18 k-points, further k-points of its own for the field's response): 65 s on 16 vCPUs (AMD EPYC).", "phonopy, phonon spectrum and thermal properties from given force constants (24 atoms): 3 s on 4 vCPUs (AMD EPYC).", "phonopy, phonon density of states from given force constants (24 atoms): 2 s on 4 vCPUs (AMD EPYC).", "phonopy, phonon dispersion from given force constants (24 atoms): 2 s on 4 vCPUs (AMD EPYC).", "Together these used 14 vCPU-hours."]}}